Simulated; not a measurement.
{"formula": "BaSrNi", "space_group": "C2/m", "property": "relaxed structure and formation energy", "method": {"name": "r²SCAN+rVV10", "program": "dft", "known_error": "On crystals of molecules or chains in our tests, it missed measured formation enthalpies by 0.07 eV per atom and volumes by 3% on average. Its competing phases and elements may have used one too. Put on one zero, their energies agreed within 0.13 meV per atom in nine of ten, but about one magnetic run in fifty ended in another state."}, "notes": ["A learned potential took the relaxation's first steps, and DFT finished it. No distortion of lower symmetry was looked for, except any that an order of spins or orbitals brings, so the crystal may be unstable against one.", "The hull is built from a list of measured and predicted phases of these elements, in the same method. Most of those were relaxed by a learned potential and then loosely by DFT, which in a few left the potential's cell as it was.", "In our tests the cohesive energies of 22 transition metals missed by 0.4 eV per atom on average, and a compound carries its elements' errors in proportion.", "The states at the Fermi level are averaged over about 0.1 eV.", "Our list of phases has no other structure of this formula, so none was compared.", "r²SCAN+rVV10 can give a metal moments that are too large, or that the real one lacks, and can choose the wrong order."], "caution": "Some of these results are doubtful; see the notes after them.", "structure": {"cell": {"a": 16.101, "b": 4.235, "c": 7.158, "beta": 101.84}, "sites": [["Ba", "4i", 0.0908, 0, 0.2782], ["Sr", "4i", 0.3342, 0, 0.2146], ["Ni", "4i", 0.255, 0, 0.5612]], "relaxed_in": "r²SCAN+rVV10", "before_relaxation": {"source": "a calculated one from the Alexandria database", "space_group": "C2/m", "cell": {"a": 16.278, "b": 4.267, "c": 7.091, "beta": 100.11}, "sites": [["Ba", "4i", 0.0911, 0, 0.2878], ["Sr", "4i", 0.3328, 0, 0.2076], ["Ni", "4i", 0.2576, 0, 0.5713]]}}, "values": {"formation_energy_eV_per_atom": 0.022, "energy_above_hull_meV_per_atom": 44, "cohesive_energy_eV_per_atom": 3.0, "band_gap_eV": 0.0, "states_at_fermi_level_per_eV_per_atom": 0.64, "unenhanced_sommerfeld_coefficient_mJ_per_K2_per_mol_of_atoms": 1.52, "density_g_per_cm3": 3.94, "volume_Å3_per_atom": 39.81, "magnetic_order": "antiferromagnetic", "kind_of_order_is_decided_in_this_method": true, "net_moment_μB_per_formula_unit": 0.0, "dimensions_of_bonding": 1, "is_polar": false, "nearest_neighbours_Å": {"Ni–Ni": 2.29, "Ba–Ni": 2.98, "Sr–Ni": 3.01}, "neighbours": {"Ba": "3 Ni (1 at 2.98 and 2 at 3.29 Å)", "Sr": "3 Ni (1 at 3.01 and 2 at 3.17 Å)", "Ni": "2 Ni at 2.29 Å (136° apart), 3 Ba (1 at 2.98 and 2 at 3.29 Å) and 3 Sr (1 at 3.01 and 2 at 3.17 Å)"}, "lowest_mixture_of_other_formulas": [{"formula": "Sr2Ni3", "space_group": "P-3m1", "share_of_atoms": 0.556, "formation_energy_eV_per_atom": -0.024, "structure_is_from": "OQMD"}, {"formula": "Ba13Sr2", "space_group": "P-1", "share_of_atoms": 0.381, "formation_energy_eV_per_atom": -0.021, "structure_is_from": "Alexandria"}, {"formula": "BaSr17", "space_group": "C2/m", "share_of_atoms": 0.064, "formation_energy_eV_per_atom": -0.011, "structure_is_by_analogy": true}], "energy_above_that_mixture_meV_per_atom": 44}, "notes_on_the_results": {"notes": ["The strongest bonds, judged by their lengths, form chains, and the shortest contact between those is Sr–Sr at 4.23 Å.", "The formation energy is relative to bcc Ba, fcc Sr (ferromagnetic in r²SCAN+rVV10, unlike the real metal; the moments lower it by about 8 meV per atom) and ferromagnetic fcc Ni.", "The relaxed crystal is itself among the listed phases, one from Alexandria.", "The Sr–Sr contact of 4.23 Å isn't counted as a bond, but is at most 5% longer than the bonds in Sr metal, so the crystal's bonding may well be three-dimensional after all."]}, "run_times": {"relaxation_and_ground_state": ["The learned potential PET-OMat, first guess at the structure, which DFT may not use (6 atoms): 8 s on 4 vCPUs (Intel Xeon).", "r²SCAN+rVV10 single point, 2 runs (6 atoms): 14 s (162 k-points, light settings) and 31 s (48 k-points, spin-polarised) on 4 vCPUs (AMD EPYC).", "r²SCAN+rVV10 single point, 15 runs (spin-polarised, light settings): from 13 s (12 atoms, 80 k-points) to 49 s (12 atoms, 96 k-points) on 16 vCPUs (AMD EPYC), summing to 6.9 min.", "r²SCAN+rVV10 relaxation, 4 runs (spin-polarised): from 53 s (6 atoms, 200 k-points, 7 steps) to 2.1 min (12 atoms, 196 k-points, 2 steps) on 16 vCPUs (AMD EPYC), summing to 5.7 min.", "r²SCAN+rVV10 single point (6 atoms, 162 k-points, spin-polarised, light settings): 1.7 min on 16 vCPUs (AMD EPYC).", "r²SCAN+rVV10 single point with band energies (12 atoms, 196 k-points, bands at 168 k-points, spin-polarised): 1.7 min on 16 vCPUs (AMD EPYC).", "Together these used 4.3 vCPU-hours."]}}